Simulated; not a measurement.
{"formula": "Ca5Sn2Bi", "space_group": "I4/mcm", "property": "Mössbauer parameters", "of": {"nucleus": "119Sn"}, "method": {"name": "r²SCAN", "program": "dft", "known_error": "In our tests its isomer shifts missed 27 measured ones by 0.12 mm/s on average, and its splittings were typically a quarter off, and too large for tin(II)."}, "notes": ["The parameters are for atoms at rest. Velocities are for the γ ray of 23.87 keV. The splitting has the sign of eQVzz, for the excited level's tabulated quadrupole moment Q of −132 mb (Stone, IAEA, INDC(NDS)-0833, 2021).", "The hyperfine field rests on the calculated magnetic order, leaves out its orbital and dipolar parts, and isn't given as a value. At Sb in Pd₂MnSb it was 15% too large (Phys. Rev. C 13, OSTI 7362589).", "The isomer shift is against CaSnO₃ or SnO₂, from the density at the nucleus by a straight line that is fitted to the measured shifts of 27 sites. How well it ranks similar crystals hasn't been tested.", "Spin–orbit coupling is left out, which can move the gradients at and beside Sn and Bi. In our tests it moved some heavy elements' by next to nothing, and Bi's in Bi₂Se₃ by over half.", "The gradients are those of the magnetic state, whose order, uneven filling of the orbitals or slight distortion can give a site a gradient or an asymmetry that the structure's symmetry forbids."], "caution": "The crystal's structure or ground state is in some doubt; see the notes after the results.", "structure": {"cell": {"a": 8.178, "c": 15.223}, "sites": [["Ca", "4c", 0, 0, 0], ["Ca", "16l", 0.1671, 0.6671, 0.1439], ["Sn", "8h", 0.3727, 0.8727, 0], ["Bi", "4a", 0, 0, 0.25]], "relaxed_in": "r²SCAN", "starting_structure": "a calculated one from the Alexandria database"}, "values": {"sites": {"Sn": {"isomer_shift_mm_per_s": 1.85, "quadrupole_splitting_mm_per_s": -1.81, "Vzz_1e21_V_per_m2": 21.7, "asymmetry": 0.24, "Vzz_axis": "at right angles to c (towards a neighbouring Sn)", "contact_hyperfine_field_T": null}}}, "ground_state": {"method": "r²SCAN", "program": "dft", "energy_above_hull_meV_per_atom": 0, "magnetic_order": "ferromagnetic", "kind_of_order_is_decided_in_this_method": false}, "notes_on_the_results": {"notes": ["At Sn the calculation gives a contact hyperfine field of +3.2 T, counted as positive along the crystal's net spin moment.", "By Löwdin's projections, Sn's valence shell holds 1.42 s and 3.49 p electrons, of which the p orbital along the axis of Vzz holds 0.90 electrons, and the two across it 1.30 each on average. These counts move charge from anions to cations, so they compare only between sites with like neighbours, and to about 0.03 electron. In our tests such counts followed large changes of a gradient, but not always those of about 10%. In a few test crystals an s electron was worth about +3.6 mm/s of shift, and a p electron −0.4.", "The remaining notes are on the crystal's structure and ground state.", "The magnetic order is undecided, since a rougher run with opposed spins, which are slight within the atomic spheres, ended near or below parallel spins and wasn't followed up. DFT often gives a metal weak moments that the real one lacks, so this one's may not be real."]}, "run_times": {"this_property": ["r²SCAN single point with electric field gradients, 2 runs (16 atoms, spin-polarised): 40 s (200 k-points) and 95 s (432 k-points) on 16 vCPUs (Intel Xeon).", "r²SCAN single point (16 atoms, 200 k-points, spin-polarised): 58 s on 16 vCPUs (Intel Xeon).", "Together these used 51 vCPU-minutes."]}}